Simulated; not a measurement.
{"formula": "ScGeSbO6", "space_group": "P4_2nm", "property": "point defect", "of": {"defect": "Ge vacancy"}, "method": {"name": "r²SCAN supercell at one k-point, searched from several starting structures in PBEsol, corrected for its size, and set against HSE06's band edges", "program": "VASP 6.6.1, with our DFT code for the band edges and the permittivity, and pydefect 0.10.1 for the correction", "known_error": "This sort of defect wasn't checked systematically, but donors' levels deeper than 0.1 eV were 0.4 eV from measured ones on average, and anion vacancies' 0.6 eV, and localised holes were up to 0.8 eV too deep; formation energies were 0.5 eV off for Schottky and Frenkel pairs, nearly all in halides, and a like calculation of neutral oxygen vacancies was 0.8 eV off."}, "notes": ["Charges from +2 to −4 were calculated, in a supercell of 90 atoms whose images lie 10.3 Å apart. There, at one mean-value k-point, away from Γ, VASP relaxed 61 defect structures with PBEsol, and then, with r²SCAN, the best at each charge that the defect held. A relaxation stops, often at its first step in the second functional, once it is predicted to gain under 4 meV more in the first or 8 meV in the second, and that gain is counted. One that runs out of steps may have up to 50 meV left. The size correction (after Kumagai and Oba) uses a static permittivity of 12.4 to 14.9 by axis.", "At a charge of −2 or above, the vacancy's holes can bond the anions around it in many ways. So further starting structures brought those anions together, or moved one towards the empty site. The most promising new structures, if any, were also relaxed in r²SCAN, and count where it finds them clearly lower. A still lower one isn't ruled out.", "The remaining notes are on the crystal's structure and ground state.", "The gap in r²SCAN is typically 20 to 30% too narrow, by our tests."], "caution": "Some of these results are doubtful; see the notes after them.", "values": {"host_band_gap_eV": 3.79, "stable_charges": null, "transition_levels": [{"charges": "+1/0", "above_valence_band_eV": null, "below_conduction_band_eV": null}, {"charges": "0/-3", "above_valence_band_eV": null, "below_conduction_band_eV": null}, {"charges": "-3/-4", "above_valence_band_eV": 1.98, "below_conduction_band_eV": 1.81, "kind": "hole localised at the defect"}], "formation_energy_with_fermi_level_at_valence_band_top_eV": {"+2": 7.71, "+1": null, "0": 8.24, "-3": null, "-4": null}, "formation_energy_with_fermi_level_in_mid_gap_eV": null, "growth_for_these_energies": {"favours_the_defect": "most", "chemical_potentials_from_elements_at_0_K_eV": {"Ge": -3.25}, "in_equilibrium_with": ["the phases into which the crystal would decompose, in its place", "O₂ gas at 1000 K and 1 bar", "solid GeO₂ from the Materials Project"]}, "opposite_growth": {"chemical_potentials_from_elements_at_0_K_eV": {"Ge": -1.39}, "in_equilibrium_with": ["the phases into which the crystal would decompose, in its place", "solid GeO₂ from the Materials Project", "solid ScSbO₄ from OQMD", "solid Sb₂O₃ from the Materials Project", "solid Sc₂Ge₂O₇ from the Materials Project"], "adds_to_formation_energy_eV": 1.86}, "unpaired_electrons": {"+1": null, "0": 0, "-3": null, "-4": null}}, "structure": {"cell": {"a": 4.631, "c": 9.16}, "sites": [["Sc", "2a", 0, 0, 0], ["Ge", "2a", 0, 0, 0.332], ["Sb", "2a", 0, 0, 0.6668], ["O", "4c", 0.184, 0.184, 0.4934], ["O", "4c", 0.1955, 0.1955, 0.1784], ["O", "4c", 0.2069, 0.2069, 0.8257]], "relaxed_in": "r²SCAN", "starting_structure": "a calculated one from the Alexandria database"}, "ground_state": {"method": "r²SCAN", "program": "our DFT code", "energy_above_hull_meV_per_atom": 48, "magnetic_order": "none"}, "notes_on_the_results": {"notes": ["Aligned by the mean electrostatic potential, HSE06's valence-band top lies 0.85 eV below r²SCAN's, and its conduction-band bottom 0.33 eV above r²SCAN's, whose gap is 2.61 eV with the supercell's settings. These values leave out spin–orbit coupling, which hardly changes the ground state's gap. Unless it is said below, a deep level stays put while those edges move, so its depth changes by that edge's shift.", "At the level (−3/−4) the hole is localised on a single O (one with 1 Sb and 1 Sc neighbours). Its energy is taken from the orbital that it empties, in the distorted cell with that orbital filled, since r²SCAN would spread it out, and moves with the valence-band top from r²SCAN to HSE06.", "At a charge of −4, its 6 nearest O (at first 1.91 Å away) move about 0.2 Å outwards. At a charge of 0, one O atom nearby moves 1.8 Å, into the empty site, and then has 2 O at 1.43 to 1.48 Å. At a charge of +1, with one unpaired electron and 63% of the atoms' spin on three O, one O atom nearby moves 1.8 Å, into the empty site, and then has 2 O at 1.43 Å. At a charge of −3 the defect has the localised hole. 63% of its orbital is on one O, with 16% on another O and 6% on one Sc nearby. The first O's bond to Sb, of 1.87 Å, lengthens by 0.06 Å, and its bond to Sc, of 1.89 Å, lengthens by 0.16 Å.", "At a charge of +2 it or the atoms near it can rearrange, but the best such structure that was found seems to miss being stable by 0.39 eV (which isn't settled) where it comes nearest: one O atom nearby moves 1.5 Å towards the site, and then has 2 O at 1.40 to 1.54 Å, while one other O atom moves 0.8 Å, and 5 atoms have between them formed 3 O–O bonds of 1.40 to 1.54 Å.", "These energies put the crystal 36 meV per atom above its competing phases of other formulas, so it is taken as level with them, which narrows the chemical potentials' range or fixes them.", "This method gives each carrier all of its band edge's move from r²SCAN to HSE06, or none of it, though a carrier may really take a part. Carriers that several atoms near the defect share are given none, which may leave the calculated state too low at a charge of +1, −1 and −2. So the energy at a charge of +1, −1 or −2 turns on that, and isn't settled. That leaves the list of stable charges and the level (+1/0) unsettled.", "With the Fermi level at the valence-band top, Sb on Ge's site and a distant vacancy of Sb together seem to cost less, so there this vacancy may turn into such a pair. By this method a hole also traps itself in the perfect crystal, by 0.27 eV, so no more than the rest of its depth binds it to the defect.", "O₂ is taken as no richer than at 1000 K and 1 bar, and all else is at 0 K. With the Fermi level near enough to the conduction-band bottom its energy is below zero, so it would form until it had pushed the Fermi level back.", "The size correction reaches 3.0 eV, so the energy at a charge of −4 is less sure. Only the nearest neighbours are listed, so longer bonds may be left out. HSE06 often makes so wide a gap too narrow, by a few tenths of an eV or, in the widest, by over 2 eV, so levels may lie further from one edge or both than is given, and one just inside the true gap may be missed. The edges' error also passes into the formation energies of charged states, and of those with a shallow or localised carrier.", "Separate calculations, on this crystal or similar ones, suggest that, at a charge of +1, −1, −3 or −4, the vacancy may have a lower structure than this search found. So the values that this is estimated to change most aren't given, and others may be off by some tenths of an eV. The other values and notes are for the structures that were found, which may persist behind a barrier that wasn't calculated.", "The remaining notes are on the crystal's structure and ground state.", "The crystal lies 48 meV per atom above another structure of this formula, one from our own calculations in space group P321."]}, "run_times": {"this_property": ["Our DFT code, r²SCAN single point (18 atoms, 75 k-points): 6 s on 4 vCPUs (AMD EPYC).", "Our DFT code, HSE06 single point (18 atoms, 75 k-points): 30 s on 16 vCPUs (AMD EPYC).", "Our DFT code, r²SCAN single point with band energies (18 atoms, 128 k-points, bands at 4 k-points): 9 s on 4 vCPUs (AMD EPYC).", "Our DFT code, r²SCAN DFPT Γ-point phonons, permittivity and Born charges with their ground state (18 atoms, 64 k-points, further k-points of its own for the field's response): 41 s on 16 vCPUs (AMD EPYC).", "pydefect, finite-size charge corrections, 66 runs: 2 to 4 s each on 4 vCPUs, summing to 2.6 min.", "Its runs, timed or not, include those on the perfect crystal, and any on an element, but not those behind its hull of competing phases."]}}